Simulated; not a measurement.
{"series": "Guests making the same hops into vacancies of amorphous Ta₃₉Al₁₄N₄₇, in which only the guest changes", "guest": "Pt", "host": "amorphous Ta₃₉Al₁₄N₄₇", "what": "One Pt atom on a site of Ta, hopping into a vacancy of that site's element beside it. A real glass needn't diffuse by vacancies, which can close up, above all when it's warm.", "method": "Plane-wave PAW DFT in our DFT code, in neutral cells at the host's own lattice, with a Gaussian smearing of 0.1 eV and no vibrational terms. r²SCAN relaxed the atoms to about 0.025 eV/Å, and ran climbing-image elastic bands to 0.06, at the one k-point (¼, ¼, ¼) and without the program's default test that a top has only one unstable direction. Its energies are single points with a search for lower electronic states, on a shifted 2×2×2 mesh, with a smooth cutoff centred on 570 eV, and are extrapolated to no smearing. PBEsol and RPBE have the same structures, scaled to the host's volume in that functional, with no relaxation or search of their own, so a very low barrier can come out negative. They start from r²SCAN's state, or for a foreign guest from V to Ni afresh, with a moment on it.", "search": "The learned potential PET-MAD-S 1.6 tried 24 random vacancies, each with up to three of its nearest like atoms. 22 stayed open at both ends of a hop with a barrier, and each took its easiest such hop. r²SCAN ran 12 of them for the host's own atom, and these are among those that it confirmed. So they aren't a fair sample of all its sites, and probably favour that atom over a guest. A guest starts from that atom's band. The potential also relaxed three bowed paths for it, and r²SCAN ran the lowest that went another way, if that was about as low. Other neighbours' hops, and the vacancy's way back round the guest, weren't tried.", "definitions": "The substitution energy is that of exchanging a host atom for the guest, with both elements as reservoirs. It and the binding count from any lower state to which the host relaxed once its atom was put back (host_settled_by_eV). A vacancy's formation energy is against its own element too. The binding is positive where the guest makes the vacancy cheaper to form. The barrier is the path's top over its start. The activation over the host's own atom is the guest's barrier, less that atom's on the same hop and less the binding. An element's reference is its crystal, relaxed in each functional: face-centred cubic Pt; body-centred cubic Ta. A rate is (kT/h) exp(−barrier/kT), with that prefactor assumed, for a guest that is already at the start. It ignores the hop back, and so is no rate of diffusion. Neighbours lie within 0.45 Å of the sum of the two covalent radii. Charges and volumes are Bader's, and are null where the program warned of unstable basins at or beside the guest, and for Be, whose charges proved erratic. Moments are Hirshfeld's, and in a host that is otherwise no magnet a small one on the cell alone may be an artefact. atoms_near lists those within 3.6 Å of the guest, by their x, y and z from it in Å. band is at the one k-point, and gives each image's distance of the guest from its start in Å, and its energy in eV. Of the other bands, an unfinished one was usually stopped as too high, so its top is no saddle, and one to no well ends under 0.05 eV below its top. band's_warnings are the program's own codes. estimated_change_at_a_relaxed_volume_eV comes from the pressures and the bulk modulus, and isn't included in any value.", "lab_check": "This sort of host hasn't been checked. In metallic glasses, changes between guests in the main method's mean activation over the host's own atom missed those in measured activation energies of diffusion by 105% of their size.", "known_errors": "Sites differ, and one guest's barriers in one host scatter by a median 60% of their mean. A missed path leaves a barrier too high. Twice as many bowed paths from another seed moved 48 barriers by a mean of 0.000 eV (0.0% of their mean size). Going from the one k-point to the mesh moved 1309 barriers of voids and vacancies by a mean of 0.05 eV (5% of their mean size), and a 3×3×3 mesh then moved 16 voids' barriers by a mean of 0.02 eV (1% of their mean size). VASP's r²SCAN, on the same structures, differed from 23 barriers by a mean of 0.005 eV (0.5% of their mean size). The test of a top's order left 13 voids' barriers unchanged, 12 of them in metallic glasses. Three more, in trial cells of nitrides, gave no comparison, as the repeat found a lower start. No larger cell was tried.", "the_host": {"cells": "3 periodic cells with no surface, chosen from four or five for a low energy and no strong Bragg peak, though so small a cell can be partly ordered or demixed. Learned potentials quenched them from the melt (NEP89, under 1 GPa, at about 500 and 600 K/ps; PET-MAD-S 1.6 at about 200 K/ps), with springs to keep hot anions from pairing. The learned PET-MAD-S 1.6 annealed each briefly and kept whichever of 430 or more local disturbances, swaps of unlike atoms among them, lowered it, and r²SCAN relaxed it to about zero stress. Such a glass can still settle further, and a deposited film can be more porous, less pure or crystalline.", "atoms_in_a_cell": {"Al": 16, "N": 52, "Ta": 44}, "in_r²SCAN_without_spin": {"density_g_cm3": 11.05, "one_cell's_rough_bulk_modulus_GPa": 220, "states_at_the_Fermi_level_per_eV_and_atom": 0.23}}, "over_the_hops": {"on_Ta_sites": {"substitution_energy_eV": {"count": 4, "mean": {"r²SCAN": 1.39, "PBEsol": 1.67, "RPBE": 1.25}, "r²SCAN's_range": [1.07, 1.75], "r²SCAN's_standard_error": 0.14, "methods'_agreement_beyond_0.05_eV": {"on_each_member's_sign": {"agree": 4, "disagree": 0}, "on_each_pair's_order": {"agree": 6, "disagree": 0}}}, "binding_to_the_vacancy_eV": {"count": 4, "mean": {"r²SCAN": -0.57, "PBEsol": -0.43, "RPBE": -0.49}, "r²SCAN's_range": [-0.98, -0.14], "r²SCAN's_standard_error": 0.18, "methods'_agreement_beyond_0.05_eV": {"on_each_member's_sign": {"agree": 3, "disagree": 1}, "on_each_pair's_order": {"agree": 5, "disagree": 0, "too_close_to_tell": 1}}}, "barrier_eV": {"count": 4, "mean": {"r²SCAN": 1.16, "PBEsol": 1.13, "RPBE": 1.12}, "r²SCAN's_range": [0.81, 1.58], "r²SCAN's_standard_error": 0.16, "methods'_agreement_beyond_0.05_eV": {"on_each_member's_sign": {"agree": 4, "disagree": 0}, "on_each_pair's_order": {"agree": 4, "disagree": 2}}}, "activation_over_the_host's_own_atom_eV": {"count": 4, "mean": {"r²SCAN": 0.26, "PBEsol": 0.05, "RPBE": 0.17}, "r²SCAN's_range": [-1.13, 1.79], "r²SCAN's_standard_error": 0.65, "methods'_agreement_beyond_0.05_eV": {"on_each_member's_sign": {"agree": 4, "disagree": 0}, "on_each_pair's_order": {"agree": 6, "disagree": 0}}}}}, "hops": [{"hop": 1, "cell": 1, "between_sites_of": "Ta", "barrier_eV": {"r²SCAN": 1.04, "PBEsol": 1.47, "RPBE": 1.05}, "substitution_energy_eV": {"r²SCAN": 1.07, "PBEsol": 1.31, "RPBE": 1.04}, "binding_to_the_vacancy_eV": {"r²SCAN": -0.48, "PBEsol": -0.27, "RPBE": -0.38}, "activation_over_the_host's_own_atom_eV": {"r²SCAN": -0.43, "PBEsol": -0.22, "RPBE": -0.51}, "barrier_of_the_host's_own_atom_eV": {"r²SCAN": 1.95, "PBEsol": 1.97, "RPBE": 1.94}, "vacancy's_formation_energy_with_no_guest_eV": {"r²SCAN": 3.14, "PBEsol": 3.39, "RPBE": 2.72}, "log10_of_the_hop's_rate_per_s": {"100 °C": {"r²SCAN": -1.2, "PBEsol": -6.9, "RPBE": -1.3, "spread": 5.7}, "400 °C": {"r²SCAN": 5.4, "PBEsol": 2.2, "RPBE": 5.3, "spread": 3.2}}, "in_r²SCAN": {"with_no_vacancy": {"distance_from_the_site_Å": 0.5, "neighbours": {"N": {"count": 2, "shortest_Å": 2.34, "mean_Å": 2.34}, "Ta": {"count": 10, "shortest_Å": 2.81, "mean_Å": 3.05}}, "charge_e": -0.87, "volume_Å³": 20.9, "moment_μB": 0.0}, "at_the_start": {"neighbours": {"N": {"count": 2, "shortest_Å": 2.11, "mean_Å": 2.11}, "Ta": {"count": 9, "shortest_Å": 2.7, "mean_Å": 3.0}}, "charge_e": -0.56, "volume_Å³": 20.8, "moment_μB": 0.0, "atoms_near": "N -2.06 0.27 0.33; N 1.59 -1.36 0.23; Ta -1.38 -0.20 2.31; Ta -1.68 2.18 0.62; N 0.83 -0.42 -2.67; Ta -0.38 -2.66 1.11; Ta 2.87 0.33 0.44; Ta 0.90 2.00 2.00; Ta -2.58 -1.48 -0.54; Ta 1.58 -0.98 2.51; Ta 0.65 3.05 -0.72; Ta 2.40 -1.40 -1.78; N -2.03 -1.17 -2.39; N 0.53 0.49 3.27; N 2.43 2.40 0.38"}, "at_the_top": {"neighbours": {"Al": {"count": 1, "shortest_Å": 2.47, "mean_Å": 2.47}, "N": {"count": 2, "shortest_Å": 2.41, "mean_Å": 2.43}, "Ta": {"count": 4, "shortest_Å": 2.46, "mean_Å": 2.94}}, "charge_e": -0.85, "volume_Å³": 24.4, "moment_μB": 0.0, "atoms_near": "N 1.29 -1.35 -1.51; Ta 1.04 2.17 0.52; N -1.75 -0.71 1.58; Al 1.20 0.37 -2.13; Ta -1.37 1.23 1.84; N -1.57 -2.05 -1.19; N 2.48 1.59 -1.41; Ta -2.11 -2.40 0.68; N -0.26 0.95 -3.14; Ta 0.08 -2.84 -1.91; N 2.05 -2.38 1.47; N 2.75 1.46 1.58; Ta 1.14 1.12 3.17"}, "moving_most_across_the_top": "the guest", "jump_Å": 3.99, "neighbours_left_behind": 10, "other_atoms_that_moved_over_1_Å": [], "band": [[0.0, 0.0], [0.4, 0.02], [0.4, 0.04], [1.6, 1.02], [2.5, 0.42], [3.3, -0.19], [3.9, -0.52], [4.0, -0.68], [4.1, -0.29], [4.0, -0.43]], "band's_warnings": ["neb_end_point"], "other_bands'_tops_eV": ["1.02"], "moved_with_spin": false, "rise_in_the_cell's_pressure_from_start_to_top_GPa": 0.91, "estimated_change_at_a_relaxed_volume_eV": {"barrier": -0.01}}}, {"hop": 2, "cell": 1, "between_sites_of": "Ta", "left_the_site": "With no vacancy beside it, the guest slid 1.0 Å off the site.", "doubts": ["At the start, the guest lies over 1 Å from its place in the hop of the host's own atom.", "Some of these results are doubtful; see the notes after them."], "barrier_eV": {"r²SCAN": 1.58, "PBEsol": 1.27, "RPBE": 1.55}, "end_over_start_eV": {"r²SCAN": 1.01, "PBEsol": 0.42, "RPBE": 1.2}, "substitution_energy_eV": {"r²SCAN": 1.28, "PBEsol": 1.56, "RPBE": 1.11}, "binding_to_the_vacancy_eV": {"r²SCAN": -0.98, "PBEsol": -0.87, "RPBE": -0.78}, "activation_over_the_host's_own_atom_eV": {"r²SCAN": 1.79, "PBEsol": 1.47, "RPBE": 1.59}, "barrier_of_the_host's_own_atom_eV": {"r²SCAN": 0.77, "PBEsol": 0.67, "RPBE": 0.74}, "vacancy's_formation_energy_with_no_guest_eV": {"r²SCAN": 3.38, "PBEsol": 4.07, "RPBE": 2.87}, "log10_of_the_hop's_rate_per_s": {"100 °C": {"r²SCAN": -8.4, "PBEsol": -4.2, "RPBE": -8.0, "spread": 4.2}, "400 °C": {"r²SCAN": 1.3, "PBEsol": 3.7, "RPBE": 1.6, "spread": 2.4}}, "in_r²SCAN": {"with_no_vacancy": {"distance_from_the_site_Å": 1.0, "neighbours": {"Al": {"count": 1, "shortest_Å": 2.48, "mean_Å": 2.48}, "N": {"count": 2, "shortest_Å": 2.05, "mean_Å": 2.05}, "Ta": {"count": 6, "shortest_Å": 2.62, "mean_Å": 3.04}}, "charge_e": -0.66, "volume_Å³": 20.7, "moment_μB": 0.0}, "at_the_start": {"neighbours": {"Al": {"count": 1, "shortest_Å": 2.49, "mean_Å": 2.49}, "N": {"count": 2, "shortest_Å": 2.05, "mean_Å": 2.07}, "Ta": {"count": 6, "shortest_Å": 2.63, "mean_Å": 3.0}}, "charge_e": -0.62, "volume_Å³": 21.0, "moment_μB": 0.0}, "at_the_top": {"neighbours": {"Al": {"count": 2, "shortest_Å": 2.89, "mean_Å": 2.94}, "N": {"count": 4, "shortest_Å": 2.1, "mean_Å": 2.24}, "Ta": {"count": 4, "shortest_Å": 2.77, "mean_Å": 2.97}}, "charge_e": 0.23, "volume_Å³": 19.3, "moment_μB": 0.0, "atoms_near": "N 1.14 -0.75 1.60; N -1.43 0.58 -1.45; N 1.97 1.19 -0.13; N -1.96 -0.50 1.38; Ta -2.65 -0.70 -0.45; N 0.49 -1.25 -2.46; Al -0.19 0.41 -2.85; Ta -0.56 -0.48 2.83; Al 2.89 -0.23 -0.75; Ta 1.97 1.22 1.94; Ta 0.64 -2.76 1.40; N -1.20 2.59 1.49; Ta -0.52 -2.95 -1.92"}, "moving_most_across_the_top": "the guest", "at_the_end": {"neighbours": {"Al": {"count": 1, "shortest_Å": 2.78, "mean_Å": 2.78}, "N": {"count": 6, "shortest_Å": 2.04, "mean_Å": 2.14}, "Ta": {"count": 5, "shortest_Å": 3.07, "mean_Å": 3.22}}, "charge_e": 1.11, "volume_Å³": 14.5, "moment_μB": 0.0}, "jump_Å": 3.48, "neighbours_left_behind": 8, "other_atoms_that_moved_over_1_Å": [], "band": [[0.0, 0.0], [0.4, 0.49], [1.5, 1.66], [2.2, 1.53], [3.0, 0.9], [3.1, 0.28], [3.5, -0.34], [3.7, -0.64], [3.7, 0.23], [3.6, 0.85], [3.5, 1.13]], "band's_warnings": ["neb_end_point"], "other_bands'_tops_eV": ["1.66"], "moved_with_spin": false, "rise_in_the_cell's_pressure_from_start_to_top_GPa": -1.2, "estimated_change_at_a_relaxed_volume_eV": {"barrier": 0.08}}, "notes_on_the_results": {"doubts": ["Between its ends the band dips 0.6 eV below both, so the barrier isn't that of leaving the lowest state on the way."]}}, {"hop": 3, "cell": 2, "between_sites_of": "Ta", "doubts": ["Some of these results are doubtful; see the notes after them."], "barrier_eV": {"r²SCAN": 1.2, "PBEsol": 1.02, "RPBE": 1.06}, "end_over_start_eV": {"r²SCAN": 0.31, "PBEsol": 0.06, "RPBE": 0.22}, "substitution_energy_eV": {"r²SCAN": 1.47, "PBEsol": 1.79, "RPBE": 1.2}, "binding_to_the_vacancy_eV": {"r²SCAN": -0.67, "PBEsol": -0.72, "RPBE": -0.82}, "activation_over_the_host's_own_atom_eV": {"r²SCAN": 0.82, "PBEsol": 0.33, "RPBE": 0.75}, "barrier_of_the_host's_own_atom_eV": {"r²SCAN": 1.05, "PBEsol": 1.41, "RPBE": 1.13}, "vacancy's_formation_energy_with_no_guest_eV": {"r²SCAN": 2.57, "PBEsol": 2.83, "RPBE": 1.99}, "log10_of_the_hop's_rate_per_s": {"100 °C": {"r²SCAN": -3.3, "PBEsol": -0.9, "RPBE": -1.4, "spread": 2.4}, "400 °C": {"r²SCAN": 4.1, "PBEsol": 5.5, "RPBE": 5.2, "spread": 1.4}}, "in_r²SCAN": {"with_no_vacancy": {"distance_from_the_site_Å": 0.9, "neighbours": {"N": {"count": 2, "shortest_Å": 2.03, "mean_Å": 2.08}, "Ta": {"count": 5, "shortest_Å": 2.62, "mean_Å": 2.97}}, "charge_e": -0.15, "volume_Å³": 22.7, "moment_μB": 0.0}, "at_the_start": {"neighbours": {"N": {"count": 3, "shortest_Å": 1.97, "mean_Å": 2.11}, "Ta": {"count": 5, "shortest_Å": 2.71, "mean_Å": 2.89}}, "charge_e": 0.0, "volume_Å³": 19.9, "moment_μB": 0.0, "atoms_near": "N -0.01 -1.61 1.14; N 1.13 1.02 -1.55; N -1.68 0.70 1.23; Ta 1.73 -2.05 0.36; Ta 1.08 -1.05 -2.26; Ta -0.92 2.48 0.93; Ta 2.79 0.86 -0.31; N 0.88 2.13 1.90; N -1.01 2.68 -1.26; N 2.84 -0.22 1.42; N -0.83 -0.63 -3.01; Ta -0.28 1.58 -2.87; N 3.07 -0.97 -1.11; Al -0.78 -3.26 1.24; N -3.36 0.64 -1.06"}, "at_the_top": {"neighbours": {"N": {"count": 3, "shortest_Å": 1.94, "mean_Å": 2.17}, "Ta": {"count": 5, "shortest_Å": 2.67, "mean_Å": 2.94}}, "charge_e": -0.01, "volume_Å³": 20.2, "moment_μB": 0.0, "atoms_near": "N -0.24 -1.88 0.43; N -1.99 0.53 0.86; N 0.59 1.86 1.26; Ta -1.25 2.32 0.43; N 1.13 0.87 -2.34; Ta 1.53 -2.29 -0.18; Ta 2.60 0.60 -0.82; N 2.82 -0.49 0.92; Ta 0.85 -1.21 -2.72; N -1.23 2.40 -1.77; Ta 2.30 1.12 2.22; N 2.87 -1.21 -1.65"}, "moving_most_across_the_top": "the guest", "at_the_end": {"neighbours": {"N": {"count": 4, "shortest_Å": 1.97, "mean_Å": 2.07}, "Ta": {"count": 4, "shortest_Å": 2.69, "mean_Å": 2.91}}, "charge_e": 0.56, "volume_Å³": 18.3, "moment_μB": 0.0}, "jump_Å": 1.42, "neighbours_left_behind": 3, "other_atoms_that_moved_over_1_Å": [], "band": [[0.0, 0.0], [0.2, 0.33], [0.6, 1.22], [1.0, 0.84], [1.2, 0.62], [1.3, 0.58], [1.3, 0.51], [1.3, 0.76], [1.4, 0.34], [1.4, 0.29], [1.4, 0.28]], "moved_with_spin": false, "rise_in_the_cell's_pressure_from_start_to_top_GPa": 0.03, "estimated_change_at_a_relaxed_volume_eV": {"barrier": 0.0}}, "notes_on_the_results": {"doubts": ["At the end, the guest lies over 1 Å from its place in the hop of the host's own atom."]}}, {"hop": 4, "cell": 3, "between_sites_of": "Ta", "left_the_site": "With no vacancy beside it, the guest slid 1.1 Å off the site.", "doubts": ["Some of these results are doubtful; see the notes after them."], "barrier_eV": {"r²SCAN": 0.81, "PBEsol": 0.77, "RPBE": 0.82}, "end_over_start_eV": {"r²SCAN": -0.77, "PBEsol": -0.44, "RPBE": -0.69}, "substitution_energy_eV": {"r²SCAN": 1.75, "PBEsol": 2.01, "RPBE": 1.64}, "binding_to_the_vacancy_eV": {"r²SCAN": -0.14, "PBEsol": 0.13, "RPBE": 0.0}, "activation_over_the_host's_own_atom_eV": {"r²SCAN": -1.13, "PBEsol": -1.37, "RPBE": -1.14}, "barrier_of_the_host's_own_atom_eV": {"r²SCAN": 2.09, "PBEsol": 2.01, "RPBE": 1.96}, "vacancy's_formation_energy_with_no_guest_eV": {"r²SCAN": 1.34, "PBEsol": 1.52, "RPBE": 1.1}, "log10_of_the_hop's_rate_per_s": {"100 °C": {"r²SCAN": 1.9, "PBEsol": 2.4, "RPBE": 1.9, "spread": 0.5}, "400 °C": {"r²SCAN": 7.1, "PBEsol": 7.4, "RPBE": 7.0, "spread": 0.4}}, "in_r²SCAN": {"with_no_vacancy": {"distance_from_the_site_Å": 1.1, "neighbours": {"Al": {"count": 1, "shortest_Å": 2.44, "mean_Å": 2.44}, "N": {"count": 2, "shortest_Å": 2.07, "mean_Å": 2.12}, "Ta": {"count": 6, "shortest_Å": 2.53, "mean_Å": 2.9}}, "charge_e": -0.97, "volume_Å³": 22.3, "moment_μB": 0.0}, "at_the_start": {"neighbours": {"Al": {"count": 1, "shortest_Å": 2.49, "mean_Å": 2.49}, "N": {"count": 2, "shortest_Å": 2.09, "mean_Å": 2.15}, "Ta": {"count": 5, "shortest_Å": 2.61, "mean_Å": 2.85}}, "charge_e": -0.85, "volume_Å³": 23.5, "moment_μB": 0.0}, "at_the_top": {"neighbours": {"N": {"count": 2, "shortest_Å": 2.14, "mean_Å": 2.27}, "Ta": {"count": 6, "shortest_Å": 2.6, "mean_Å": 2.87}}, "charge_e": -0.61, "volume_Å³": 21.9, "moment_μB": 0.0}, "moving_most_across_the_top": "the guest", "at_the_end": {"neighbours": {"Al": {"count": 2, "shortest_Å": 2.41, "mean_Å": 2.44}, "N": {"count": 1, "shortest_Å": 2.18, "mean_Å": 2.18}, "Ta": {"count": 6, "shortest_Å": 2.83, "mean_Å": 3.02}}, "charge_e": null, "moment_μB": 0.0}, "jump_Å": 3.38, "neighbours_left_behind": 5, "other_atoms_that_moved_over_1_Å": [], "band": [[0.0, 0.0], [0.9, 0.82], [1.9, -0.1], [2.9, -0.4], [3.4, -0.59], [3.3, -0.7], [3.3, -1.48], [3.3, -0.71], [3.4, -0.59], [3.4, -0.74], [3.4, -0.7]], "band's_warnings": ["neb_end_point"], "other_bands'_tops_eV": ["0.82"], "moved_with_spin": false, "rise_in_the_cell's_pressure_from_start_to_top_GPa": -0.24, "estimated_change_at_a_relaxed_volume_eV": {"barrier": 0.0}}, "notes_on_the_results": {"doubts": ["Between its ends the band dips 0.8 eV below both, so the barrier isn't that of leaving the lowest state on the way."]}}], "run_times": ["r²SCAN relaxations and elastic bands in our DFT code, for a hop into a vacancy, 4 runs (111 atoms): 35 to 70 s each on one H200.", "searches for lower electronic states, and single points in r²SCAN, PBEsol and RPBE, in our DFT code, 7 runs (111 to 112 atoms): 1,332 to 5,255 s each on 16 vCPUs (AMD EPYC).", "a search for paths on the learned potential PET-MAD-S 1.6, 4 runs (111 atoms): 655 to 1,022 s each on 4 vCPUs (AMD EPYC).", "r²SCAN relaxations and elastic bands in our DFT code, for a hop into a vacancy, 4 runs (111 atoms): 99 to 373 s each on one H100.", "searches for lower electronic states, and single points in r²SCAN, PBEsol and RPBE, in our DFT code, 8 runs (111 to 112 atoms): 46 to 133 s each on one H100.", "r²SCAN relaxations in our DFT code, of a guest on the host's site, 4 runs (112 atoms): 386 to 476 s each on 8 vCPUs (AMD EPYC 9755).", "r²SCAN relaxation of an element's crystal in our DFT code, 2 runs (1 atoms): 10 to 21 s each on 8 vCPUs (AMD EPYC).", "PBEsol relaxation of an element's crystal in our DFT code, 2 runs (1 atoms): 7 to 16 s each on 8 vCPUs (AMD EPYC).", "RPBE relaxation of an element's crystal in our DFT code, 2 runs (1 atoms): 7 to 20 s each on 8 vCPUs (AMD EPYC)."]}